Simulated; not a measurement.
{"formula": "Cs2Cu2PaS4", "space_group": "C2/m", "property": "effective masses", "method": {"name": "r²SCAN+rVV10 without spin–orbit coupling or phonons, as the bare bands' conductivity masses, averaged over each edge's carriers at 300 K", "program": "The DFT code and BoltzTraP2 26.3.1", "known_error": "We have no test on magnets or on f bands, whose masses depend strongly on the functional."}, "notes": ["A carrier's mass is the harmonic mean over directions.", "The distance to the next band is the least at one k-point, among the states within 0.1 eV of the edge.", "The moments are held in their order, which a real crystal may have lost at 300 K. Another order, even of nearly the same energy, can halve or double a heavy mass.", "Values are capped at 50 mₑ. A heavier mass is only rough, and the interpolation's noise can make it far too light.", "In reality an actinide's 5f bands are much changed by spin–orbit coupling and by correlation, which are left out, so the figures for any edge that is made of them are only a rough guide.", "The remaining notes are on the crystal's structure and ground state.", "Few compounds of Pa have been made, so a missing competing phase is likelier than usual.", "A partly filled 5f shell has several states in r²SCAN, and a calculation can end in one that is up to 0.1 eV per atom above the lowest, with another gap and another ranking of the magnetic orders.", "r²SCAN puts the filled 5f levels of protactinium too high and the empty ones too low, so the real gap may be much wider than r²SCAN's.", "The ground state's two gaps alone don't show whether spin–orbit coupling has inverted the bands.", "r²SCAN+rVV10 can choose the wrong magnetic order, or give one to a crystal that really has none."], "caution": "Some of these results are doubtful; see the notes after them.", "values": {"electron_mass_mₑ": 2.9, "electron_masses_by_direction_mₑ": {"along b": 1.5, "along a": 2.6, "normal to the ab plane": "over 50"}, "electron_density_of_states_mass_mₑ": 2.8, "effective_density_of_conduction_states_at_300_K_per_cm3": 1.2e+20, "distance_to_the_next_conduction_band_of_its_spin_eV": 0.07, "hole_mass_mₑ": 0.89, "hole_masses_by_direction_mₑ": {"along b": 0.34, "at 20° from c": 3.7, "at 5° from [101]": 8.4}, "hole_density_of_states_mass_mₑ": 1.4, "effective_density_of_valence_states_at_300_K_per_cm3": 4.3e+19, "distance_to_the_next_valence_band_of_its_spin_eV": 1.15}, "structure": {"cell": {"a": 14.501, "b": 3.926, "c": 8.135, "beta": 108.2}, "sites": [["Cs", "4i", 0.1393, 0, 0.5575], ["Cu", "4i", 0.3215, 0, 0.0197], ["Pa", "2a", 0, 0, 0], ["S", "4i", 0.1951, 0, 0.1497], ["S", "4i", 0.4755, 0, 0.221]], "relaxed_in": "r²SCAN+rVV10", "starting_structure": "a calculated one from the Alexandria database"}, "ground_state": {"method": "r²SCAN+rVV10", "program": "dft", "energy_above_hull_meV_per_atom": 0, "magnetic_order": "antiferromagnetic"}, "notes_on_the_results": {"notes": ["Spin–orbit coupling, which is left out, takes much of r²SCAN+rVV10's gap, so the real masses may be far from these, and even several times lighter.", "Electrons: 1.50 mₑ along b, 2.59 along a and 1300 normal to the ab plane, with a harmonic mean of 2.85. Their density-of-states mass, with all bands and valleys, is 2.79 mₑ. At the edge's own wavevector, the next band of its spin lies 0.11 eV higher. Among the states within 0.1 eV of the edge, that vertical distance falls to about 0.07 eV.", "HSE06 puts a band edge in another valley, so the masses may differ from these.", "The gap of these bands, 0.18 eV, is well under HSE06's, 1.41, so their edges may be other states than the real ones, or have other shapes.", "The magnetic cell is twice as large as the crystal's primitive cell. That folds the bands, so the next band can be the same one, brought from another wavevector.", "The remaining notes are on the crystal's structure and ground state.", "The ground state's moments on protactinium are the spins alone, without the orbital moments that spin–orbit coupling brings. The real moments on protactinium, and their order, may be quite different, or they may vanish."]}, "run_times": {"this_property": ["r²SCAN+rVV10 single point with band energies, 6 runs (18 atoms, 240 k-points, spin-polarised): from 48 s (bands at 144 k-points) to 2.8 min (bands at 320 k-points) on 16 vCPUs, summing to 10 min.", "BoltzTraP2, band interpolation and Boltzmann transport (18 atoms, 18 bands, 425 irreducible k-points): 20 s on 4 vCPUs (AMD EPYC).", "Together these used 2.7 vCPU-hours."]}}